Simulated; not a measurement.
{"film": "amorphous Ga–Zn oxide (Ga:Zn = 5:1)", "defect": "one added H", "method": "Plane-wave PAW DFT in VASP 6.6.1, with the potentials In_d, Ga_d_GW, Zn, O and H, at 450 eV, in a periodic amorphous cell of about 72 metal atoms, made self-consistent at the one k-point (¼, ¼, ¼). Each run begins with a rough one in PBEsol, which in a charged cell gives a BRMIX warning, as it starts from neutral atoms. Every run is a single point at a structure that r²SCAN relaxed in our DFT code, in a cell that a learned potential had quenched. A defect's structure is a minimum from a search about one site. It needn't be the lowest there, nor its charge the stable one. The cell has one defect for about 100 O, and a uniform background cancels any charge. Its O are matched to the perfect film's by the least movement, which also names any vacant site, and a distance from the defect is from the nearest of that site and its H. r²SCAN and LAK are meta-GGAs, and HSE06 is a screened hybrid. A quadrupole coupling, as NMR sees it, is C_Q = eQV_zz/h, where V_zz is the largest principal value in size of the electric field gradient at the nucleus, with the atoms at rest and no spin. η is that tensor's asymmetry, from 0 to 1, and near 1 the sign of C_Q means little. Q is 2.85783 for ²H, −25.58 for ¹⁷O, 772 for ¹¹⁵In, 107 for ⁷¹Ga and 122 for ⁶⁷Zn, in mb (Pyykkö, Mol. Phys. 116, 1328, 2018), the last good to 8%. The cores are frozen, so their polarisation is left out. The atoms described are any H, any hydroxyl's O, the nearest metal to any H on metal and, where electrons are trapped, the nearby metal or pair of metals whose spheres gain most s electrons in r²SCAN. Beside an H, those must also match the metals that hold the electrons in our DFT code. If that leaves no O or no metal, the most changed one is added, which is that within 4 Å whose 1s level the defect moves most, up or down. In, Ga and Zn count as bonded to O within 2.65, 2.35 and 2.5 Å, and to H within 2.45, 2.2 and 2.25, and H to O within 1.3.", "film's_making": "The film is modelled by 8 cubic, periodic and stoichiometric cells of 174 atoms, with no surface and no hydrogen of their own. A learned potential cooled each from a melt, at 10 K/ps from 1,900 to 700 K, at no pressure. r²SCAN relaxed the cells to zero pressure, though a cube keeps a shear stress of about 1 GPa, and aged them: it put a vacancy (neutral, and +2) or a proton at each O, or a hydride beside each metal atom, relaxed, undid that and relaxed again, and kept any form that was over 0.04 eV lower with no O–O or metal–metal bond. A wider search can still find lower ones. A sputtered or ALD film isn't made so, and its structure may differ.", "known_errors": "Against PySCF's r²SCAN with all electrons in 11 small molecules, the gradients at In, Ga and Zn were on average 10 to 12% too small with the usual potentials, and 2 to 4% with semicore ones, which free the next s and p shells. With either they were about 4% too small at O, and 3% too large at H. In four cells of amorphous InGaZnO₄, semicore potentials raised In's by 10%, Ga's by 9% and Zn's by 4%. No value here is corrected for that. In five defects' cells with the usual potentials, a cutoff of 600 eV or four k-points moved an element's in r²SCAN by under 1% on average. No larger cell was tried, and no second code has repeated a film.", "lab_check": "Against seven measured couplings of Zn, Ga and O in crystalline oxides and hydroxides, r²SCAN's median miss was 20%, which misses our bar of 15%, LAK's 20% and HSE06's 18%. r²SCAN's were 20 to 26% too small at three Ga, 43% at the one Zn, and up to 17% too large at three O. With semicore potentials, which we tried afterwards, its median miss was 18%. We found none at In or H, or in a film.", "series": "Quadrupole couplings: added H atoms in amorphous Ga–Zn oxide (Ga:Zn = 5:1)", "cell": {"name": "cell 4, site 147", "atoms_with_no_defect": "Ga60 Zn12 O102", "side_Å": 12.78, "film's_density_g/cm³": 5.2}, "charge": "+1", "hydrogen_is": "a hydroxyl", "atoms_within_4_Å_of_the_defect_or_described_below,_by_their_numbers_in_this_cell,_xyz_in_Å": "H 174: 0.00 0.00 0.00; O 137: -0.20 0.97 0.07; O 156: 0.22 -1.72 0.45; O 111: 1.64 -0.07 -1.74; Ga 50: 1.04 1.66 1.41; Ga 49: -2.04 1.25 -0.42; Ga 9: 0.16 -1.12 2.15; O 141: -2.40 -0.66 -0.27; Ga 39: -1.30 -2.11 -0.52; O 113: 1.59 0.13 2.23; Ga 34: 1.52 1.81 -1.61; Zn 61: 2.57 -1.39 -0.70; O 147: -1.29 -0.05 2.72; O 171: 1.91 2.55 0.09; O 117: -0.59 -2.24 -2.24; Ga 3: 0.69 -1.09 -2.97; O 151: -2.31 0.96 -2.23; O 138: -1.86 3.15 -0.36; O 145: 0.20 2.50 -2.75; O 104: 0.22 2.62 2.73; O 112: -3.52 1.14 1.00", "about_this_form": ["A wider search in r²SCAN has since found a lower form at this site and charge."], "nuclei": [{"nucleus": "²H of atom 174", "is": "a hydroxyl's H", "neighbours_(and_how_many_O_each_metal_has)": "nearest O at 0.989 and 1.80 Å; its O has Ga at 1.92 Å (5 O), Ga at 1.95 Å (4 O)", "C_Q_MHz": {"r²SCAN": 0.217, "LAK": 0.215, "HSE06": 0.218}, "η": {"r²SCAN": 0.11, "LAK": 0.12, "HSE06": 0.11}}, {"nucleus": "¹⁷O of atom 137", "is": "a hydroxyl's O", "neighbours_(and_how_many_O_each_metal_has)": "Ga at 1.92 Å (5 O), Ga at 1.95 Å (4 O); H at 0.989 Å", "from_the_defect_Å": 0.99, "in_the_perfect_film": "Ga at 1.85 Å (5 O), Ga at 1.87 Å (4 O), Ga at 2.06 Å (5 O)", "moved_from_there_Å": 0.31, "in_the_perfect_film_in_r²SCAN": {"C_Q_MHz": 5.31, "η": 0.27}, "C_Q_MHz": {"r²SCAN": 5.59, "LAK": 5.56, "HSE06": 5.69}, "η": {"r²SCAN": 0.7, "LAK": 0.82, "HSE06": 0.68}}, {"nucleus": "⁷¹Ga of atom 50", "is": "the most changed metal within 4 Å", "neighbours": "O at 1.82, 1.82, 1.82 and 1.95 Å; nearest metal Ga at 3.00 Å", "from_the_defect_Å": 2.41, "in_the_perfect_film": "O at 1.83, 1.84, 1.85 and 1.87 Å; nearest metal Ga at 2.86 Å", "moved_from_there_Å": 0.13, "in_the_perfect_film_in_r²SCAN": {"C_Q_MHz": -17.1, "η": 0.84}, "C_Q_MHz": {"r²SCAN": 28.0, "LAK": 28.2, "HSE06": 29.1}, "η": {"r²SCAN": 0.61, "LAK": 0.6, "HSE06": 0.61}}], "other_atoms_within_4_Å": {"columns": "the atom (and its neighbours), its distance from the defect in Å, C_Q in MHz in the perfect film in r²SCAN, the same here in r²SCAN, LAK and HSE06, and η here in r²SCAN", "rows": ["O 156 (Ga2, was Ga3) 1.80 5.87 -3.84 -3.63 -4.01 0.98", "O 111 (Ga2Zn) 2.39 5.80 5.68 5.32 5.85 0.62", "Ga 49 (5 O) 2.43 19.6 16.8 17.0 17.3 0.70", "Ga 9 (4 O) 2.43 -19.1 -23.2 -23.3 -24.3 0.34", "O 141 (Ga3) 2.50 6.06 6.27 5.90 6.44 0.40", "Ga 39 (4 O) 2.53 7.2 -8.3 -8.4 -8.7 0.59", "O 113 (Ga2Zn) 2.74 3.78 3.71 3.52 3.86 0.84", "Ga 34 (4 O, was 5 O) 2.86 -5.7 -7.1 -7.1 -7.5 0.46", "Zn 61 (3 O) 3.00 49.3 44.9 45.9 45.2 0.20", "O 147 (Ga3) 3.01 5.49 5.58 5.22 5.75 0.57", "O 171 (Ga3) 3.19 5.26 6.02 5.67 6.20 0.46", "O 117 (Ga3) 3.23 5.49 5.74 5.37 5.93 0.13", "Ga 3 (4 O) 3.24 13.1 -11.1 -11.0 -11.4 0.88", "O 151 (Ga3) 3.35 5.15 5.48 5.22 5.57 0.55", "O 138 (Ga2Zn) 3.68 5.61 5.58 5.17 5.78 0.60", "O 145 (Ga2Zn2) 3.72 -2.32 -2.90 -2.80 -3.01 0.34", "O 104 (Ga3) 3.79 5.11 5.06 4.71 5.29 0.47", "O 112 (Ga3, was Ga4) 3.84 -3.05 4.09 3.92 4.22 0.57"]}, "run_times": ["r²SCAN ground state, with core levels and field gradients, in VASP, 2 runs (174 to 175 atoms): 527 to 668 s each on 16 vCPUs (AMD EPYC, Intel Xeon).", "LAK ground state, with core levels and field gradients, in VASP (175 atoms): 722 s on 16 vCPUs (AMD EPYC).", "HSE06 ground state, with core levels and field gradients, in VASP (175 atoms): 3,335 s on 16 vCPUs (Intel Xeon)."]}